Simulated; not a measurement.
{"formula": "YMg4Pd2", "space_group": "P4_2/mnm", "property": "Bader charges", "method": {"name": "r²SCAN, with Bader's analysis of the density", "program": "our DFT code", "known_error": "In our tests on over 100 crystals, our DFT code's and VASP's mean charges of an element differed by 0.01 e in the median, and by about 0.3 e at most, in perchlorates, where our DFT code's match a calculation with all the electrons."}, "notes": ["A Bader charge is not an oxidation state: in a salt it's usually smaller, and in an alloy it also counts how the atoms share the space.", "Our own script averages the atoms' charges, and gives any maximum of the density on a bond between two like atoms of a non-metal or metalloid to those atoms.", "Electrons between the atoms, as in an electride, count as an atom's unless the density has a maximum there."], "values": {"mean_charges_e": {"Y": 1.68, "Mg": 1.27, "Pd": -3.37}, "mean_basin_volumes_Å3": {"Y": 17.7, "Mg": 9.2, "Pd": 45.1}}, "structure": {"cell": {"a": 8.702, "c": 3.824}, "sites": [["Y", "2a", 0, 0, 0], ["Mg", "8i", 0.1692, 0.593, 0], ["Pd", "4f", 0.3149, 0.3149, 0]], "relaxed_in": "r²SCAN", "starting_structure": "a calculated one from the Alexandria database"}, "ground_state": {"method": "r²SCAN", "program": "our DFT code", "energy_above_hull_meV_per_atom": 47, "magnetic_order": "none"}, "run_times": {"this_property": ["Our DFT code, r²SCAN single point with Bader charges (14 atoms, 288 k-points): 39 s on 4 vCPUs (Intel Xeon)."]}}